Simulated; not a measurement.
{"material": "amorphous Si₅₀K₂₅P₂₅ oxide", "nominal_atomic_percent": {"K": 9.09, "O": 63.64, "P": 9.09, "Si": 18.18}, "how_its_cells_were_made": "The learned potential PET-MAD-S 1.6 cooled 6 melts of about 99 atoms (starting temperature 3500 to 4400 K) at 77 to 97 K/ps, with its pressure corrected to DFT's, to 45% of their starting temperature, and then to 300 K in a few ps. VASP, in r²SCAN+rVV10 without spin, then relaxed each glass's atoms and volume at 0 K. Springs kept the hot anions from pairing. So fast a quench leaves more disorder than a real glass has, and the composition may really crystallise or unmix.", "cell": "Number 1 of 6. One cell's values scatter about the glass's.", "atoms_in_the_cell": {"K": 9, "O": 63, "P": 9, "Si": 18}, "structure": {"method": "A learned potential's quench, last relaxed in r²SCAN+rVV10 by our DFT code.", "cubic_cell_side_angstrom": 11.477, "positions_angstrom": {"K": [[9.37, 6.34, 11.29], [9.94, 1.47, 0.92], [3.68, 7.57, 7.08], [6.39, 4.36, 2.4], [0.01, 7.26, 9.01], [0.34, 2.56, 8.71], [0.96, 5.22, 5.75], [7.13, 9.87, 5.58], [9.35, 4.72, 4.59]], "O": [[10.01, 4.54, 9.19], [2.66, 1.53, 5.94], [8.23, 6.2, 8.56], [6.79, 1.23, 4.1], [2.11, 3.43, 4.01], [8.41, 3.99, 7.3], [6.55, 2.44, 0.16], [9.94, 1.01, 7.58], [2.96, 2.82, 1.64], [9.92, 9.08, 5.16], [6.35, 2.65, 6.34], [0.22, 3.32, 11.43], [0.16, 9.41, 3.66], [6.77, 5.29, 4.89], [2.48, 4.48, 11.14], [4.55, 2.59, 4.44], [2.79, 0.93, 3.42], [8.89, 0.2, 3.16], [0.84, 9.6, 6.21], [6.76, 11.23, 0.65], [4.65, 3.76, 10.33], [2.86, 6.68, 4.72], [2.04, 0.38, 0.99], [6.44, 8.82, 11.0], [7.61, 7.58, 4.2], [0.23, 10.85, 10.84], [5.81, 7.04, 9.41], [2.78, 11.06, 10.14], [1.24, 0.05, 7.87], [11.0, 0.19, 5.26], [3.71, 5.13, 2.68], [7.87, 6.42, 1.8], [5.33, 6.92, 3.62], [8.89, 1.67, 5.25], [9.51, 8.42, 2.7], [6.93, 4.83, 10.4], [6.04, 4.88, 7.92], [2.16, 9.28, 0.48], [2.78, 2.18, 10.12], [4.17, 7.77, 11.08], [8.49, 2.72, 2.98], [5.02, 0.41, 5.82], [10.13, 5.82, 6.97], [9.36, 0.06, 9.89], [5.04, 0.82, 10.42], [0.43, 5.91, 11.22], [3.29, 7.61, 2.16], [6.74, 2.65, 8.95], [4.69, 9.68, 1.24], [2.76, 4.24, 8.64], [7.98, 10.93, 7.74], [4.8, 9.29, 9.08], [10.95, 6.91, 4.13], [9.95, 8.81, 10.74], [5.97, 7.46, 6.04], [3.99, 0.99, 8.13], [4.67, 0.99, 1.53], [10.36, 10.1, 8.41], [1.76, 9.02, 8.4], [3.09, 10.37, 6.71], [7.13, 9.04, 2.08], [11.18, 2.82, 6.05], [1.21, 4.73, 1.8]], "P": [[8.36, 1.44, 3.77], [3.14, 3.71, 9.95], [9.29, 11.27, 8.31], [6.38, 6.73, 4.81], [9.33, 5.11, 8.0], [5.27, 8.34, 10.08], [1.66, 10.16, 7.46], [10.51, 8.29, 3.87], [0.92, 4.61, 0.23]], "Si": [[6.74, 5.79, 9.06], [3.63, 0.83, 9.66], [6.24, 3.36, 10.32], [3.53, 8.57, 0.92], [2.51, 4.08, 2.54], [3.1, 1.22, 1.86], [3.62, 0.43, 6.67], [10.4, 10.16, 10.13], [3.71, 6.63, 3.42], [10.35, 1.51, 6.01], [2.97, 2.14, 4.49], [5.72, 1.74, 5.18], [5.77, 0.99, 0.36], [7.98, 7.74, 2.6], [6.87, 3.51, 7.55], [6.29, 9.7, 0.92], [1.76, 10.72, 11.34], [11.25, 10.12, 5.13]]}}, "density": {"method": "The volume that VASP's r²SCAN+rVV10 gave after the learned potential's quench.", "known_error": "It was 4% from the measured density (root mean square) in 45 oxide glasses and dense films.", "g_per_cm3": 2.36}, "thermal_conductivity": {"method": "Calculated by the harmonic theory of Allen and Feldman, in r²SCAN+rVV10 without spin, by our plane-wave PAW DFT code. That relaxed the cell's atoms again at its volume, to 0.003 eV/Å, and found its force constants by perturbation theory, at 500 eV and Γ. They were interpolated to 4×4×4 wavevectors, with the long-ranged forces of the Born charges. A mode's diffusivity sums its couplings to the others by the heat flux, and we gave that sum's delta function a Gaussian's standard deviation of 1.4 meV, which is four spacings of the lower half of the modes. The modes have Bose–Einstein statistics, and the structure is frozen at every temperature. Anharmonicity, the long free paths of sound waves, any electrons' heat and a film's interfaces are left out.", "known_error": "It usually reads low, and it failed its check on films. For about 55 bulk oxide glasses at room temperature, it gave a median 0.8 of the measured value, and 0.65 to 1.1 for eight in ten. About a quarter of those were measured as diffusivities, which we multiplied by our own heat capacities. For 19 oxide and nitride films the median was 0.8 too, but that range was 0.5 to 1.6, and it predicted the changes between one laboratory's films no better than assuming none. In–Zn and In–Ga–Zn oxides read 0.45 to 0.75, and no oxide of Hf or Zr could be checked. Other temperatures are nearly unchecked, and the cold values can be much lower still, as Si₃N₄'s was at 100 K.", "at_300_k_w_per_m_k": 0.527, "along_x_y_and_z_at_300_k_w_per_m_k": [0.472, 0.536, 0.571], "by_temperature_w_per_m_k": {"100 K": 0.313, "150 K": 0.396, "200 K": 0.452, "250 K": 0.494, "300 K": 0.527, "400 K": 0.573, "500 K": 0.603, "600 K": 0.623}}, "dielectric_response": {"method": "Perturbation theory in r²SCAN+rVV10 by our DFT code, on a shifted 2×2×2 mesh, with the ions' part from the harmonic modes at Γ. One soft mode can dominate that part in a cell.", "known_error": "These weren't themselves checked against measurements. In 356 oxide cells both constants were a median 2% above those of a method in VASP, whose static constant erred by about 25% against measured oxides. That one was 1.6 to 1.8 times too high for five of nine films with much La or Zr, and only 0.4 to 0.6 of the four highest measured constants, those of Nb₂O₅, SrTa₂O₆, LaLuO₃ and a bismuth borate.", "electronic_dielectric_constant": 2.2, "static_dielectric_constant": 4.99, "mean_born_charges_e": {"K": 1.19, "O": -1.51, "P": 3.17, "Si": 3.12}}, "run_times": ["r²SCAN+rVV10 relaxation, perturbation theory with a field and Allen–Feldman sums in our DFT code (99 atoms): 509 s on 16 vCPUs (AMD EPYC)."]}